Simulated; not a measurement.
{"formula": "NiRhAl2", "space_group": "P4/mmm", "property": "Bader charges", "method": {"name": "r²SCAN, with Bader's analysis of the density", "program": "our DFT code", "known_error": "In our tests on over 100 crystals, our DFT code's and VASP's mean charges of an element differed by 0.01 e in the median, and by about 0.3 e at most, in perchlorates, where our DFT code's match a calculation with all the electrons."}, "notes": ["A Bader charge is not an oxidation state: in a salt it's usually smaller, and in an alloy it also counts how the atoms share the space.", "Our own script averages the atoms' charges, and gives any maximum of the density on a bond between two like atoms of a non-metal or metalloid to those atoms.", "Electrons between the atoms, as in an electride, count as an atom's unless the density has a maximum there."], "caution": "The crystal's structure or ground state is in some doubt; see the notes after the results.", "structure": {"cell": {"a": 4.171, "c": 2.899}, "sites": [["Ni", "1a", 0, 0, 0], ["Rh", "1c", 0.5, 0.5, 0], ["Al", "2e", 0, 0.5, 0.5]], "relaxed_in": "r²SCAN", "starting_structure": "a calculated one from the Alexandria database"}, "values": {"mean_charges_e": {"Ni": -1.37, "Rh": -2.59, "Al": 1.98}, "mean_basin_volumes_Å3": {"Ni": 16.6, "Rh": 22.9, "Al": 5.5}}, "ground_state": {"method": "r²SCAN", "program": "our DFT code", "energy_above_hull_meV_per_atom": 48, "magnetic_order": "none"}, "notes_on_the_results": {"notes": ["The remaining notes are on the crystal's structure and ground state.", "Another structure of this formula, one built by analogy with a form of CoNiAl₂, in space group P4/mmm too but with its atoms arranged differently, lies 24 meV per atom below the crystal."]}, "run_times": {"this_property": ["Our DFT code, r²SCAN single point with Bader charges (4 atoms, 3,872 k-points): 23 s on 4 vCPUs (AMD EPYC)."]}}